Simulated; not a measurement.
{"material": "amorphous Si₆₇La₁₉Al₁₄ oxynitride with 60% N", "nominal_atomic_percent": {"Al": 5.81, "La": 7.88, "N": 35.12, "O": 23.41, "Si": 27.78}, "how_its_cells_were_made": "The learned potential PET-MAD-S 1.6 cooled 6 melts of about 101 atoms (starting temperature 3700 to 4200 K) at 81 to 92 K/ps, with its pressure corrected to DFT's, to 45% of their starting temperature, and then to 300 K in a few ps. VASP, in r²SCAN+rVV10 without spin, then relaxed each glass's atoms and volume at 0 K. Springs kept the hot anions from pairing. So fast a quench leaves more disorder than a real glass has, and the composition may really crystallise or unmix.", "cell": "Number 3 of 6. One cell's values scatter about the glass's.", "atoms_in_the_cell": {"Al": 6, "La": 8, "N": 36, "O": 23, "Si": 28}, "structure": {"method": "A learned potential's quench, last relaxed in r²SCAN+rVV10 by our DFT code.", "cubic_cell_side_angstrom": 10.823, "positions_angstrom": {"Al": [[3.64, 0.76, 5.25], [7.89, 1.88, 7.93], [2.02, 5.94, 5.5], [0.03, 5.08, 3.68], [2.4, 1.35, 7.75], [6.36, 2.03, 5.2]], "La": [[10.62, 5.57, 0.14], [5.62, 0.87, 2.22], [10.75, 9.78, 9.47], [9.6, 8.89, 5.78], [1.12, 0.33, 2.31], [4.58, 3.88, 7.38], [6.7, 4.68, 10.04], [10.73, 4.37, 7.06]], "N": [[2.64, 1.89, 9.51], [10.78, 3.27, 4.23], [9.88, 0.44, 5.05], [2.43, 4.12, 4.96], [10.67, 6.41, 8.63], [0.3, 3.54, 9.48], [8.46, 7.58, 2.37], [6.13, 9.37, 1.44], [1.16, 1.98, 6.44], [9.1, 4.82, 3.01], [8.96, 9.77, 1.19], [6.25, 8.8, 9.2], [2.4, 1.42, 3.96], [5.57, 2.53, 9.52], [4.16, 4.41, 2.76], [4.31, 5.18, 0.52], [7.42, 1.36, 0.71], [5.22, 8.47, 4.84], [7.85, 2.16, 4.04], [2.14, 5.68, 7.27], [2.9, 9.87, 5.71], [7.48, 0.35, 8.85], [4.88, 6.15, 8.91], [5.43, 0.45, 4.77], [7.14, 6.23, 4.52], [3.99, 2.22, 1.05], [7.65, 10.07, 3.7], [10.15, 1.12, 10.59], [2.16, 6.83, 9.99], [4.16, 8.39, 10.42], [0.32, 8.75, 2.93], [5.09, 0.25, 10.49], [2.49, 7.41, 4.38], [8.89, 8.64, 8.34], [7.29, 9.6, 6.45], [9.7, 1.89, 7.69]], "O": [[4.52, 5.72, 5.1], [1.9, 3.8, 0.79], [0.25, 5.99, 5.16], [1.43, 8.29, 7.66], [5.12, 6.93, 2.83], [2.96, 4.37, 9.37], [4.01, 8.4, 7.61], [0.89, 6.05, 2.51], [1.75, 9.64, 0.25], [5.11, 3.23, 4.92], [8.62, 4.22, 5.58], [10.53, 7.78, 0.4], [8.4, 3.06, 9.36], [2.65, 7.78, 1.76], [2.39, 10.51, 8.3], [6.55, 5.08, 7.07], [6.72, 2.38, 6.82], [10.81, 10.33, 7.17], [9.58, 1.03, 2.44], [8.38, 6.14, 9.67], [6.76, 5.38, 1.82], [3.79, 1.68, 6.76], [8.72, 6.43, 6.87]], "Si": [[9.92, 2.33, 9.39], [1.5, 2.62, 4.83], [8.74, 0.69, 3.87], [3.5, 3.78, 1.33], [3.58, 5.79, 9.91], [6.56, 1.14, 10.05], [4.87, 7.84, 8.9], [10.56, 0.98, 6.51], [5.54, 6.84, 4.4], [2.6, 8.26, 0.2], [7.42, 9.57, 8.18], [1.87, 3.29, 9.98], [7.92, 6.04, 2.92], [7.66, 5.48, 6.03], [4.0, 4.26, 4.4], [7.61, 9.15, 2.15], [8.94, 0.68, 0.89], [9.02, 3.45, 4.13], [2.68, 9.31, 7.32], [6.38, 9.88, 5.07], [5.1, 5.59, 1.96], [9.92, 8.43, 1.75], [1.53, 7.53, 2.93], [3.54, 8.58, 4.92], [4.19, 1.71, 10.26], [5.49, 9.41, 10.7], [1.46, 6.77, 8.33], [9.08, 6.98, 8.46]]}}, "density": {"method": "The volume that VASP's r²SCAN+rVV10 gave after the learned potential's quench.", "known_error": "It was 4% from the measured density (root mean square) in 45 oxide glasses and dense films.", "g_per_cm3": 3.84}, "thermal_conductivity": {"method": "Calculated by the harmonic theory of Allen and Feldman, in r²SCAN+rVV10 without spin, by our plane-wave PAW DFT code. That relaxed the cell's atoms again at its volume, to 0.003 eV/Å, and found its force constants by perturbation theory, at 500 eV and Γ. They were interpolated to 4×4×4 wavevectors, with the long-ranged forces of the Born charges. A mode's diffusivity sums its couplings to the others by the heat flux, and we gave that sum's delta function a Gaussian's standard deviation of 1.5 meV, which is four spacings of the lower half of the modes. The modes have Bose–Einstein statistics, and the structure is frozen at every temperature. Anharmonicity, the long free paths of sound waves, any electrons' heat and a film's interfaces are left out.", "known_error": "It usually reads low, and it failed its check on films. For about 55 bulk oxide glasses at room temperature, it gave a median 0.8 of the measured value, and 0.65 to 1.1 for eight in ten. About a quarter of those were measured as diffusivities, which we multiplied by our own heat capacities. For 19 oxide and nitride films the median was 0.8 too, but that range was 0.5 to 1.6, and it predicted the changes between one laboratory's films no better than assuming none. In–Zn and In–Ga–Zn oxides read 0.45 to 0.75, and no oxide of Hf or Zr could be checked. Other temperatures are nearly unchecked, and the cold values can be much lower still, as Si₃N₄'s was at 100 K.", "at_300_k_w_per_m_k": 0.985, "along_x_y_and_z_at_300_k_w_per_m_k": [1.07, 0.944, 0.946], "by_temperature_w_per_m_k": {"100 K": 0.375, "150 K": 0.594, "200 K": 0.764, "250 K": 0.89, "300 K": 0.985, "400 K": 1.11, "500 K": 1.19, "600 K": 1.24}}, "dielectric_response": {"method": "Perturbation theory in r²SCAN+rVV10 by our DFT code, on a shifted 2×2×2 mesh, with the ions' part from the harmonic modes at Γ. One soft mode can dominate that part in a cell.", "known_error": "These weren't themselves checked against measurements. In 356 oxide cells both constants were a median 2% above those of a method in VASP, whose static constant erred by about 25% against measured oxides. That one was 1.6 to 1.8 times too high for five of nine films with much La or Zr, and only 0.4 to 0.6 of the four highest measured constants, those of Nb₂O₅, SrTa₂O₆, LaLuO₃ and a bismuth borate.", "electronic_dielectric_constant": 3.9, "static_dielectric_constant": 12.7, "mean_born_charges_e": {"Al": 2.68, "La": 4.0, "N": -2.48, "O": -2.11, "Si": 3.2}}, "run_times": ["r²SCAN+rVV10 relaxation, perturbation theory with a field and Allen–Feldman sums in our DFT code (101 atoms): 396 s on 16 vCPUs (AMD EPYC)."]}